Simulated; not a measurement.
{"series": "Wet etching of WO₂(OH)–OWO₂OH, with 1 further water molecule", "what_changes": "the etchant", "about": "These values are gathered from the members' own records, and the series may have further members that aren't given here. A pair of members is compared in the methods that have both. The methods disagree on it if two put it in opposite orders, each by more than any stated margin, and it's otherwise too close to tell if one is within that margin. Signs are counted likewise. A percentage is null where the mean size is within the margin. Agreement between methods doesn't show that they're right.", "quantities": [{"quantity": "the free-energy barrier at 25 °C, in kJ/mol, as the largest rise from the separate reactants, their complex or an intermediate", "methods_and_checks": ["Each cluster is a free molecule, whose name gives the bond that breaks after a dash, or as atoms 1 and 2 of its SMILES, and one step's rate isn't a film's etch rate. The functionals' values are def2-TZVPD single points by PySCF 2.15.1, in SMD water unless another continuum is named, on B3LYP-D4's structures, which a learned potential proposed, and with B3LYP-D4's vibrations. Any CCSD(T) is Psi4 1.11's DLPNO, with MP2's correction to the basis limit and ωB97M-V's solvation. The separate reactants are the cluster alone, and the etchant with its waters, each at 1 mol/L but for water, which is pure. Every method's barrier is along the path whose top is the lowest found by ωB97M-V, though it may start from a minimum beside that path, and every method's highest free energy is on that same path, which needn't be the lowest by the other methods. These calculations missed their check against measurements. ωB97M-V's barriers are 13 kJ/mol (17%) off on average for molecules in water, and order 49 of 53 clearly different pairs rightly, but its differences are about as far off as the measured ones are large. Against films' etch rates it's 27 kJ/mol (30%) off for Si, Ge and their compounds, and 44 (54%) too low for metals' oxides. It orders only 24 of 35 clear pairs of films rightly, and wrongly makes nitride faster than silica in dilute HF, and Ge slower than Si in H₂O₂.", "A metal starts with at most four neighbours here, fewer than it has in many solids, and so may react far more easily than its film. Its levels include its uptake of water, which is taken to be fast, so they aren't like for like with a nonmetal's. It can take up only the case's own few waters, which it shares with any second metal, so it may still have too few.", {"for": ["OH⁻", "H₃O⁺ (hydrolysis)", "F⁻", "HF₂⁻"], "about": "The continuum alone hydrates a small ion too weakly, so with few waters the separate reactants lie too high, by tens of kJ/mol where there are none, and the levels above them are too low. The barrier can still be much higher, with so little water to carry a proton or hydrate the group that leaves."}, {"for": ["OH⁻", "H₃O⁺ (hydrolysis)"], "about": "Water's own path also runs in such a bath, so a barrier above water's doesn't mean that this etchant slows the step."}], "members": [{"member": "water", "note": "Hydrolysis.", "ωB97M-V": 34.2, "PBE0-D3(BJ)": 32.2, "r²SCAN-D4": 32.7, "LC-ωPBE-D3(BJ)": 36.9, "ωB97M-V in C-PCM": 42.9}, {"member": "OH⁻", "note": "Hydrolysis.", "ωB97M-V": 31.1, "PBE0-D3(BJ)": 17.0, "r²SCAN-D4": 24.2, "LC-ωPBE-D3(BJ)": 29.4, "ωB97M-V in C-PCM": 36.0}, {"member": "H₃O⁺ (hydrolysis)", "note": "Hydrolysis. Its record lists a doubt.", "ωB97M-V": 43.3, "PBE0-D3(BJ)": 53.9, "r²SCAN-D4": 46.3, "LC-ωPBE-D3(BJ)": 46.5, "ωB97M-V in C-PCM": 70.9}, {"member": "HF", "note": "Binding first. Its record lists a doubt.", "ωB97M-V": 50.0, "PBE0-D3(BJ)": 47.9, "r²SCAN-D4": 48.5, "LC-ωPBE-D3(BJ)": 51.7, "ωB97M-V in C-PCM": 49.4}, {"member": "F⁻", "note": "Binding first. Its record lists a doubt.", "ωB97M-V": 39.7, "PBE0-D3(BJ)": 34.4, "r²SCAN-D4": 33.8, "LC-ωPBE-D3(BJ)": 38.3, "ωB97M-V in C-PCM": 40.9}, {"member": "HF₂⁻", "note": "Binding first. Its record lists a doubt.", "ωB97M-V": 38.4, "PBE0-D3(BJ)": 37.8, "r²SCAN-D4": 32.3, "LC-ωPBE-D3(BJ)": 34.0, "ωB97M-V in C-PCM": 44.1}, {"member": "H₃PO₄", "note": "Binding first.", "ωB97M-V": 34.5, "PBE0-D3(BJ)": 35.5, "r²SCAN-D4": 35.5, "LC-ωPBE-D3(BJ)": 38.3, "ωB97M-V in C-PCM": 51.3}], "agreement": {"margin": 4.0, "all methods": {"on_each_member's_sign": {"agree": 7, "disagree": 0}, "on_each_pair's_order": {"agree": 10, "disagree": 2, "too_close_to_tell": 9}}, "PBE0-D3(BJ) against ωB97M-V": {"on_each_member's_sign": {"agree": 7, "disagree": 0}, "on_each_pair's_order": {"agree": 12, "disagree": 1, "too_close_to_tell": 8}, "mean_difference": -1.79, "mean_absolute_difference_as_percent_of_the_mean_size": 13.2, "mean_absolute_difference_in_changes_between_members_as_percent_of_their_mean_size": 110.1}, "r²SCAN-D4 against ωB97M-V": {"on_each_member's_sign": {"agree": 7, "disagree": 0}, "on_each_pair's_order": {"agree": 11, "disagree": 0, "too_close_to_tell": 10}, "mean_difference": -2.56, "mean_absolute_difference_as_percent_of_the_mean_size": 9.6, "mean_absolute_difference_in_changes_between_members_as_percent_of_their_mean_size": 60.3}, "LC-ωPBE-D3(BJ) against ωB97M-V": {"on_each_member's_sign": {"agree": 7, "disagree": 0}, "on_each_pair's_order": {"agree": 12, "disagree": 0, "too_close_to_tell": 9}, "mean_difference": 0.557, "mean_absolute_difference_as_percent_of_the_mean_size": 7.0, "mean_absolute_difference_in_changes_between_members_as_percent_of_their_mean_size": 48.1}, "ωB97M-V in C-PCM against ωB97M-V": {"on_each_member's_sign": {"agree": 7, "disagree": 0}, "on_each_pair's_order": {"agree": 10, "disagree": 2, "too_close_to_tell": 9}, "mean_difference": 9.19, "mean_absolute_difference_as_percent_of_the_mean_size": 24.2, "mean_absolute_difference_in_changes_between_members_as_percent_of_their_mean_size": 149.3}}}, {"quantity": "the path's highest free energy above the separate reactants at 25 °C, in kJ/mol", "methods_and_checks": ["Each cluster is a free molecule, whose name gives the bond that breaks after a dash, or as atoms 1 and 2 of its SMILES, and one step's rate isn't a film's etch rate. The functionals' values are def2-TZVPD single points by PySCF 2.15.1, in SMD water unless another continuum is named, on B3LYP-D4's structures, which a learned potential proposed, and with B3LYP-D4's vibrations. Any CCSD(T) is Psi4 1.11's DLPNO, with MP2's correction to the basis limit and ωB97M-V's solvation. The separate reactants are the cluster alone, and the etchant with its waters, each at 1 mol/L but for water, which is pure. Every method's barrier is along the path whose top is the lowest found by ωB97M-V, though it may start from a minimum beside that path, and every method's highest free energy is on that same path, which needn't be the lowest by the other methods. These calculations missed their check against measurements. ωB97M-V's barriers are 13 kJ/mol (17%) off on average for molecules in water, and order 49 of 53 clearly different pairs rightly, but its differences are about as far off as the measured ones are large. Against films' etch rates it's 27 kJ/mol (30%) off for Si, Ge and their compounds, and 44 (54%) too low for metals' oxides. It orders only 24 of 35 clear pairs of films rightly, and wrongly makes nitride faster than silica in dilute HF, and Ge slower than Si in H₂O₂.", "A metal starts with at most four neighbours here, fewer than it has in many solids, and so may react far more easily than its film. Its levels include its uptake of water, which is taken to be fast, so they aren't like for like with a nonmetal's. It can take up only the case's own few waters, which it shares with any second metal, so it may still have too few.", {"for": ["OH⁻", "H₃O⁺ (hydrolysis)", "F⁻", "HF₂⁻"], "about": "The continuum alone hydrates a small ion too weakly, so with few waters the separate reactants lie too high, by tens of kJ/mol where there are none, and the levels above them are too low. The barrier can still be much higher, with so little water to carry a proton or hydrate the group that leaves."}, {"for": ["OH⁻", "H₃O⁺ (hydrolysis)"], "about": "Water's own path also runs in such a bath, so a barrier above water's doesn't mean that this etchant slows the step."}], "members": [{"member": "water", "ωB97M-V": 13.9, "PBE0-D3(BJ)": 19.9, "r²SCAN-D4": 8.0, "LC-ωPBE-D3(BJ)": 17.7, "ωB97M-V in C-PCM": 9.5}, {"member": "OH⁻", "ωB97M-V": -99.6, "PBE0-D3(BJ)": -105.7, "r²SCAN-D4": -111.5, "LC-ωPBE-D3(BJ)": -96.9, "ωB97M-V in C-PCM": -144.7}, {"member": "H₃O⁺ (hydrolysis)", "ωB97M-V": 43.3, "PBE0-D3(BJ)": 53.9, "r²SCAN-D4": 46.3, "LC-ωPBE-D3(BJ)": 46.5, "ωB97M-V in C-PCM": 55.4}, {"member": "HF", "ωB97M-V": 21.2, "PBE0-D3(BJ)": 25.9, "r²SCAN-D4": 8.2, "LC-ωPBE-D3(BJ)": 22.4, "ωB97M-V in C-PCM": 26.6}, {"member": "F⁻", "ωB97M-V": -54.0, "PBE0-D3(BJ)": -52.1, "r²SCAN-D4": -65.4, "LC-ωPBE-D3(BJ)": -50.7, "ωB97M-V in C-PCM": -86.5}, {"member": "HF₂⁻", "ωB97M-V": -7.6, "PBE0-D3(BJ)": -5.2, "r²SCAN-D4": -20.9, "LC-ωPBE-D3(BJ)": -0.7, "ωB97M-V in C-PCM": -39.3}, {"member": "H₃PO₄", "ωB97M-V": 5.7, "PBE0-D3(BJ)": 7.4, "r²SCAN-D4": -3.2, "LC-ωPBE-D3(BJ)": 3.3, "ωB97M-V in C-PCM": -0.5}], "agreement": {"margin": 4.0, "all methods": {"on_each_member's_sign": {"agree": 5, "disagree": 0, "too_close_to_tell": 2}, "on_each_pair's_order": {"agree": 19, "disagree": 0, "too_close_to_tell": 2}}, "PBE0-D3(BJ) against ωB97M-V": {"on_each_member's_sign": {"agree": 7, "disagree": 0}, "on_each_pair's_order": {"agree": 21, "disagree": 0}, "mean_difference": 3.03, "mean_absolute_difference_as_percent_of_the_mean_size": 13.6, "mean_absolute_difference_in_changes_between_members_as_percent_of_their_mean_size": 10.2}, "r²SCAN-D4 against ωB97M-V": {"on_each_member's_sign": {"agree": 6, "disagree": 0, "too_close_to_tell": 1}, "on_each_pair's_order": {"agree": 20, "disagree": 0, "too_close_to_tell": 1}, "mean_difference": -8.77, "mean_absolute_difference_as_percent_of_the_mean_size": 27.5, "mean_absolute_difference_in_changes_between_members_as_percent_of_their_mean_size": 11.0}, "LC-ωPBE-D3(BJ) against ωB97M-V": {"on_each_member's_sign": {"agree": 5, "disagree": 0, "too_close_to_tell": 2}, "on_each_pair's_order": {"agree": 20, "disagree": 0, "too_close_to_tell": 1}, "mean_difference": 2.67, "mean_absolute_difference_as_percent_of_the_mean_size": 9.6, "mean_absolute_difference_in_changes_between_members_as_percent_of_their_mean_size": 5.6}, "ωB97M-V in C-PCM against ωB97M-V": {"on_each_member's_sign": {"agree": 6, "disagree": 0, "too_close_to_tell": 1}, "on_each_pair's_order": {"agree": 21, "disagree": 0}, "mean_difference": -14.6, "mean_absolute_difference_as_percent_of_the_mean_size": 56.0, "mean_absolute_difference_in_changes_between_members_as_percent_of_their_mean_size": 45.7}}}, {"quantity": "the free energy of the whole reaction with the neutral reagent, between separate molecules with no explicit water at 25 °C, in kJ/mol", "methods_and_checks": ["Each cluster is a free molecule, whose name gives the bond that breaks after a dash, or as atoms 1 and 2 of its SMILES, and one step's rate isn't a film's etch rate. The functionals' values are def2-TZVPD single points by PySCF 2.15.1, in SMD water unless another continuum is named, on B3LYP-D4's structures, which a learned potential proposed, and with B3LYP-D4's vibrations. Any CCSD(T) is Psi4 1.11's DLPNO, with MP2's correction to the basis limit and ωB97M-V's solvation. The separate reactants are the cluster alone, and the etchant with its waters, each at 1 mol/L but for water, which is pure.", "Against eight measured equilibria, ωB97M-V's net reactions are 28 kJ/mol (109%) too favourable for the four in which HF replaces a borate's OH, and 6 (47%) off on average for the rest.", {"for": ["HF"], "about": "Against the NBS tables (Wagman et al., J. Phys. Chem. Ref. Data 11, Suppl. 2, 1982), ωB97M-V in SMD hydrates a lone HF 14 kJ/mol (43%) too weakly, and a water 4 kJ/mol (16%) too strongly, which by itself makes the side with HF too high."}], "members": [{"member": "water", "ωB97M-V": 1.2, "PBE0-D3(BJ)": 3.6, "r²SCAN-D4": 1.2, "LC-ωPBE-D3(BJ)": 4.3, "CCSD(T)": 12.2, "ωB97M-V in C-PCM": -3.8}, {"member": "HF", "ωB97M-V": -12.1, "PBE0-D3(BJ)": -7.8, "r²SCAN-D4": -14.9, "LC-ωPBE-D3(BJ)": -10.4, "CCSD(T)": 1.3, "ωB97M-V in C-PCM": -11.5}, {"member": "H₃PO₄", "ωB97M-V": 14.0, "PBE0-D3(BJ)": 14.7, "r²SCAN-D4": 15.7, "LC-ωPBE-D3(BJ)": 13.2, "CCSD(T)": 20.1, "ωB97M-V in C-PCM": 14.7}], "agreement": {"margin": 4.0, "all methods": {"on_each_member's_sign": {"agree": 1, "disagree": 0, "too_close_to_tell": 2}, "on_each_pair's_order": {"agree": 3, "disagree": 0}}, "PBE0-D3(BJ) against ωB97M-V": {"on_each_member's_sign": {"agree": 2, "disagree": 0, "too_close_to_tell": 1}, "on_each_pair's_order": {"agree": 3, "disagree": 0}, "mean_difference": 2.47, "mean_absolute_difference_as_percent_of_the_mean_size": 27.1, "mean_absolute_difference_in_changes_between_members_as_percent_of_their_mean_size": 13.8}, "r²SCAN-D4 against ωB97M-V": {"on_each_member's_sign": {"agree": 2, "disagree": 0, "too_close_to_tell": 1}, "on_each_pair's_order": {"agree": 3, "disagree": 0}, "mean_difference": -0.367, "mean_absolute_difference_as_percent_of_the_mean_size": 16.5, "mean_absolute_difference_in_changes_between_members_as_percent_of_their_mean_size": 17.2}, "LC-ωPBE-D3(BJ) against ωB97M-V": {"on_each_member's_sign": {"agree": 2, "disagree": 0, "too_close_to_tell": 1}, "on_each_pair's_order": {"agree": 3, "disagree": 0}, "mean_difference": 1.33, "mean_absolute_difference_as_percent_of_the_mean_size": 20.5, "mean_absolute_difference_in_changes_between_members_as_percent_of_their_mean_size": 14.9}, "CCSD(T) against ωB97M-V": {"on_each_member's_sign": {"agree": 1, "disagree": 0, "too_close_to_tell": 2}, "on_each_pair's_order": {"agree": 3, "disagree": 0}, "mean_difference": 10.2, "mean_absolute_difference_as_percent_of_the_mean_size": 111.7, "mean_absolute_difference_in_changes_between_members_as_percent_of_their_mean_size": 28.0}, "ωB97M-V in C-PCM against ωB97M-V": {"on_each_member's_sign": {"agree": 2, "disagree": 0, "too_close_to_tell": 1}, "on_each_pair's_order": {"agree": 3, "disagree": 0}, "mean_difference": -1.23, "mean_absolute_difference_as_percent_of_the_mean_size": 23.1, "mean_absolute_difference_in_changes_between_members_as_percent_of_their_mean_size": 21.8}}}]}